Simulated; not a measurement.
{"formula": "La2Hf2O7", "space_group": "Fd-3m", "property": "the optical frequencies, with the atoms that move in each", "method": {"name": "lattice dynamics at Γ, starting from the crystal as relaxed in BEEF-vdW", "program": "VASP 6.6.1", "run_in": "BEEF-vdW", "as_run": ["VASP calculated the vibrations at Γ from displacements in BEEF-vdW, for the relaxed crystal."], "in_general": "The harmonic frequencies at the zone centre of the primitive cell are calculated in the ground state's own method and magnetic order, for a metal or an insulator. They leave out the longitudinal shift, anharmonicity and the rest of the zone, so they can't show that a crystal is stable. Against 15 or more crystals' measurements, r²SCAN's and HSE06's highest frequency was typically 2 or 3% off, more if soft. Our DFT code gives the force constants, or VASP the forces on displaced atoms, from which our own scripts take them. The scripts impose the crystal's symmetry and the acoustic sum rule, and find the modes."}, "notes": ["VASP calculated the vibrations at Γ from displacements in BEEF-vdW, for the relaxed crystal."], "values": {"lowest_optical_vibration_at_Γ_in_cm⁻¹": 45, "highest_vibration_at_Γ_without_the_longitudinal_shift_in_cm⁻¹": 734}, "structure": {"origin_choice": 2, "cell": {"a": 10.861}, "sites": [["La", "16c", 0, 0, 0], ["Hf", "16d", 0.5, 0.5, 0.5], ["O", "8a", 0.125, 0.125, 0.125], ["O", "48f", 0.4203, 0.125, 0.125]], "relaxed_in": "BEEF-vdW", "starting_structure": "a calculated one from the Materials Project"}, "notes_on_the_results": {"notes": ["Optical vibrations at Γ in cm⁻¹, each with the element that has the largest share of its kinetic energy: 45 (×3, 98% La), 80 (×3, 49% La), 85 (×2, 73% La), 98 (×3, 96% Hf), 123 (×2, 50% O), 128 (×3, 84% La), 160 (×3, 62% Hf), 197 (91% Hf), 228 (×3, 98% O), 232 (×3, 100% O), 252 (85% La), 265 (×3, 98% O), 273 (×3, 54% O), 286 (×3, 100% O), 299 (×2, 100% O), 307 (×2, 49% O), 334 (×3, 93% O), 350 (87% O), 372 (×3, 100% O), 475 (100% O), 476 (×3, 96% O), 492 (×3, 100% O), 543 (×3, 99% O), 556 (×3, 100% O), 734 (×3, 100% O). In a polar crystal these are the transverse frequencies.", "Each element's frequency in cm⁻¹, if one of its atoms moved in every primitive cell, all in step, with the other atoms held, as a root mean square over sites and directions: La 137, Hf 167 and O 410. The root mean square of all the frequencies at Γ, with the three acoustic ones as zero, is 340 cm⁻¹."]}, "run_times": {"this_calculation": ["VASP, BEEF-vdW forces in one displaced cell for Γ phonons, 6 runs (22 atoms, 3×3×3 k-mesh): 5.0 to 6.7 min each on 16 vCPUs (AMD EPYC), summing to 35 min."]}}